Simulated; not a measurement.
{"formula": "ZrAs2O7", "space_group": "P2_1/c", "property": "band gap under pressure", "method": {"name": "r²SCAN, from cells of slightly less and more volume with the shape and atoms relaxed, at 0 K", "program": "dft", "known_error": "In our tests of r²SCAN on nine mostly stiff crystals without moments, the gap's dE/d ln V was on average 1.0 eV from the measured one and its dE/dP 7 meV per GPa, though a soft crystal's error per GPa can be many times that."}, "notes": ["The remaining notes are on the crystal's structure and ground state.", "The gap in r²SCAN is typically 20 to 30% too narrow, by our tests."], "caution": "Some of these results are doubtful; see the notes after them.", "structure": {"cell": {"a": 5.478, "b": 13.306, "c": 10.293, "beta": 121.62}, "sites": [["Zr", "4e", 0.1288, 0.1532, 0.3447], ["As", "4e", 0.2869, 0.6857, 0.5661], ["As", "4e", 0.393, 0.021, 0.6892], ["O", "4e", 0.0309, 0.6757, 0.3838], ["O", "4e", 0.1398, 0.5275, 0.2132], ["O", "4e", 0.1806, 0.7462, 0.163], ["O", "4e", 0.2767, 0.1206, 0.5742], ["O", "4e", 0.3316, 0.562, 0.632], ["O", "4e", 0.4, 0.2226, 0.9071], ["O", "4e", 0.4559, 0.0657, 0.3624]], "relaxed_in": "r²SCAN", "starting_structure": "a guess, made by putting other elements into another crystal's structure, and relaxing or resizing it with learned potentials"}, "values": {"gap_slope_with_pressure_meV_per_GPa": null, "gap_slope_with_log_volume_eV": null, "least_direct_gap_slope_with_log_volume_eV": null, "hydrostatic_bulk_modulus_GPa": null}, "ground_state": {"method": "r²SCAN", "program": "dft", "energy_above_hull_meV_per_atom": 0, "band_gap_eV": 4.84, "magnetic_order": "none"}, "notes_on_the_results": {"notes": ["Under pressure the structure rearranges, with atoms moving by up to 0.12 Å, so the numbers that follow may be far off, and don't count as results. With 2% less and more volume (steps of 0.02 in ln V), and the shape and atoms relaxed, the pressure changes by +0.31 and −0.30 GPa, which is a bulk modulus of 15.4 GPa. Each 1% of volume changes a by 0.45%, b by 0.08% and c by 0.56%, and the angles too. The r²SCAN gap changes by +33 meV when squeezed and by −28 meV when stretched, so dE/d ln V is −1.53 eV and dE/dP is 99.6 meV per GPa. The least direct gap changes by +5 meV when squeezed and by +3 meV when stretched, so its dE/d ln V is −0.04 eV and its dE/dP is 2.6 meV per GPa."]}, "run_times": {"this_property": ["r²SCAN relaxation in a fixed cell, 7 runs (40 atoms, 60 k-points): from 64 s (4 steps) to 3.1 min (7 steps) on 16 vCPUs (Intel Xeon), summing to 14 min.", "r²SCAN single point with band energies, 3 runs (40 atoms, bands at 36 k-points): from 21 s (24 k-points) to 48 s (16 k-points) on 16 vCPUs (Intel Xeon), summing to 98 s.", "Together these used 4.3 vCPU-hours."]}}